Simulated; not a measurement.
{"formula": "CuGeAsS", "space_group": "R3m", "property": "point defect", "of": {"defect": "O on As's site"}, "method": {"name": "HSE06 supercell at one k-point, with the atoms held where r²SCAN left them after a search in PBEsol, and corrected for its size", "program": "VASP 6.6.1, with our DFT code for the band gap and the permittivities, and pydefect 0.10.1 for the correction", "known_error": "Twenty donors' levels were 0.13 eV from measured ones on average, but the eight deeper than 0.1 eV were 0.3 off and the worst 1.2; those tests had no host whose gap r²SCAN closes."}, "notes": ["Charges from +1 to −1 were calculated, in a supercell of 48 atoms whose images lie 10.2 Å apart. There, at one mean-value k-point, away from Γ, VASP relaxed nine defect structures with PBEsol, and then, with r²SCAN, the best at each charge that the defect held. A relaxation stops, often at its first step in the second functional, once it is predicted to gain under 4 meV more in the first or 8 meV in the second, and that gain is counted. One that runs out of steps may have up to 50 meV left. The size correction (after Kumagai and Oba) uses a static permittivity of 11.7 to 11.8 by axis, from our DFT code's perturbation theory with r²SCAN. That functional gives this crystal next to no gap, so the permittivity is a rough one, from a coarse k-mesh that avoids the points of high symmetry, and with the response to a field in HSE06.", "The remaining notes are on the crystal's structure and ground state.", "r²SCAN puts Cu's and Ag's filled d levels too high, so such a compound's gap is typically 0.6 to 1.1 eV too narrow, and can close."], "caution": "Some of these results are doubtful; see the notes after them.", "values": {"host_band_gap_eV": 0.39}, "structure": {"cell": {"a": 3.843, "c": 18.811}, "sites": [["Cu", "3a", 0, 0, 0], ["Ge", "3a", 0, 0, 0.4823], ["As", "3a", 0, 0, 0.8728], ["S", "3a", 0, 0, 0.3642]], "relaxed_in": "r²SCAN", "starting_structure": "a calculated one from the Alexandria database"}, "ground_state": {"method": "r²SCAN", "program": "our DFT code", "energy_above_hull_meV_per_atom": 0, "magnetic_order": "none"}, "notes_on_the_results": {"notes": ["VASP then ran HSE06 on two of the defect's structures and on the perfect cell, with the atoms held. Those are the states that were stable in r²SCAN or might become so, and the hybrid hasn't tested any other charge. The valence-band top is the perfect cell's highest level, moved by r²SCAN's step from its k-point to the true top, and the gap of 0.4 eV is HSE06's by our DFT code.", "As the Fermi level rises through the gap, the defect's charge seems to go from 0 to −1. (0/−1) isn't settled, and came out shallow: no deeper state of its hole was found, and a hydrogen-like model with a calculated band mass of 0.77 free-electron masses binds it by roughly 0.075 eV. No positive state was found to be stable in the gap.", "Counting from the valence-band top, the study from r²SCAN's energies, in the same gap, has (0/−1) shallow, about 0.075 eV from the valence-band top by a hydrogen-like model. Not all of that study's levels are settled.", "At a charge of −1, it has 2 Ge at 1.86 Å, where As had 1 Cu at 2.39 Å and 3 Ge at 2.47 Å (of which 1 Cu is now 3.38 Å away and 1 Ge is now 2.75 Å away), and lies 0.9 Å off the site.", "In HSE06 some of the charge is in a band at a charge of 0, so that state is left out.", "These further numbers aren't settled. A state at a charge of 0 isn't counted, since some of the charge is in a band. If it is counted, then by HSE06's own states, at 0 and −1, (0/−1) lies 0.14 eV above the valence-band top. The energy of so spread a hole depends on the cell. At its one k-point, the perfect crystal's highest filled level lies 0.27 eV below the valence-band top, and the hole gains up to 0.14 eV by exchange with itself.", "With so narrow a gap in r²SCAN the bands are far from parabolic, so the band mass is rough, and so is a shallow level's depth. Only the nearest neighbours are listed, so longer bonds may be left out.", "The study in r²SCAN has this doubt. The charge +1 would be stable if its energy weren't taken to move with the valence-band top from r²SCAN to HSE06. In our runs HSE06 gave about two thirds of such defects a positive charge, so any level near that band may be wrong, and +1 may be stable.", "In r²SCAN the crystal's bands meet or nearly do, so its step to the valence-band top is rough."]}, "run_times": {"this_property": ["Our DFT code, r²SCAN single point, 2 runs (4 atoms): 3 s (108 k-points) and 12 s (2,916 k-points) on 4 vCPUs (AMD EPYC).", "Our DFT code, HSE06 single point with band energies, 3 runs (4 atoms, 196 k-points): from 29 s to 47 s (both of those: bands at 3 k-points) on 16 vCPUs (AMD EPYC), summing to 1.9 min.", "Our DFT code, HSE06 single point (4 atoms, 196 k-points): 29 s on 16 vCPUs (AMD EPYC).", "Our DFT code, r²SCAN single point with band energies (4 atoms, 256 k-points, bands at 4 k-points): 7 s on 4 vCPUs (AMD EPYC).", "Our DFT code, r²SCAN DFPT permittivity and Born charges with their ground state, stopped by an error (4 atoms, 108 k-points): 6 s on 16 vCPUs (AMD EPYC).", "Our DFT code, HSE06 DFPT permittivity and Born charges with their ground state (4 atoms, 108 k-points): 8.4 min on 16 vCPUs (AMD EPYC).", "Our DFT code, r²SCAN DFPT Γ-point phonons with their ground state (4 atoms, 108 k-points): 3.8 min on 4 vCPUs (AMD EPYC).", "pydefect, finite-size charge corrections, 9 runs: 1 to 2 s each on 4 vCPUs (AMD EPYC), summing to 15 s.", "Its runs, timed or not, include those on the perfect crystal, and the semilocal search for the defect's structures."]}}